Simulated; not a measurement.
{"formula": "C24H20Cl2O2", "space_group": "P-1", "property": "refractive index and optical absorption", "method": {"name": "r²SCAN+rVV10 by independent particles, moved to HSE06's gap, without excitons, local fields, phonons or spin–orbit coupling", "program": "dft", "known_error": "In our tests on three crystals of molecules or rare-gas atoms the refractive index was 6 to 9% too high, partly because their relaxed cells are denser than the measured ones."}, "notes": ["Local fields, which are strong in a molecule or a molecular ion, would lower the index most along its bonds, and can halve the birefringence, though they hardly changed a carbonate's.", "The onsets rest on HSE06's gap, which is too narrow in such crystals, and leave out excitons, which lower a real edge and so take back much of that error, or reverse it. In our two tests, that gap lay 0.3 and 0.4 eV above the measured edge of absorption.", "Coordinates of k are in the reciprocal axes of the conventional cell.", "The remaining notes are on the crystal's structure and ground state.", "In a crystal of molecules, the gap in r²SCAN+rVV10 was typically 35 to 45% narrower than by G₀W₀ in our tests."], "structure": {"cell": {"a": 5.885, "b": 7.557, "c": 10.866, "alpha": 82.62, "beta": 75.42, "gamma": 82.93}, "sites": [["C", "2i", 0.0515, 0.3282, 0.3353], ["C", "2i", 0.0151, 0.7662, 0.4408], ["C", "2i", 0.1215, 0.3175, 0.4487], ["C", "2i", 0.1022, 0.3238, 0.0239], ["C", "2i", 0.1145, 0.6132, 0.9001], ["C", "2i", 0.1541, 0.744, 0.6679], ["C", "2i", 0.2086, 0.1354, 0.0481], ["C", "2i", 0.2196, 0.4394, 0.9228], ["C", "2i", 0.2364, 0.7323, 0.7873], ["C", "2i", 0.2205, 0.84, 0.4411], ["C", "2i", 0.2876, 0.8283, 0.5553], ["C", "2i", 0.4574, 0.3763, 0.8438], ["H", "2i", 0.1011, 0.062, 0.1307], ["H", "2i", 0.1575, 0.3924, 0.2488], ["H", "2i", 0.2267, 0.0598, 0.966], ["H", "2i", 0.2791, 0.3746, 0.4527], ["H", "2i", 0.3225, 0.9074, 0.3543], ["H", "2i", 0.384, 0.134, 0.0649], ["H", "2i", 0.4452, 0.8845, 0.5602], ["H", "2i", 0.4042, 0.612, 0.1073], ["H", "2i", 0.4674, 0.2355, 0.8285], ["H", "2i", 0.5009, 0.4531, 0.7502], ["O", "2i", 0.4025, 0.8117, 0.792], ["Cl", "2i", 0.0742, 0.2233, 0.7002]], "relaxed_in": "r²SCAN+rVV10", "starting_structure": "a measured one from the Crystallography Open Database"}, "values": {"refractive_index_at_long_wavelengths": 1.82, "electronic_permittivity": 3.32, "refractive_index_at_589_nm": 1.88, "refractive_index_at_589_nm_by_polarisation": {"at 31° from b": 1.69, "at 35° from a": 1.9, "at 16° from c": 2.03}, "birefringence_at_long_wavelengths": 0.284, "birefringence_at_589_nm": 0.341, "abbe_number": 18, "onset_of_direct_absorption_at_1_per_μm_eV": 3.64, "onset_above_band_gap_eV": 0.22, "onset_of_direct_absorption_at_10_per_μm_eV": 4.29, "direct_absorption_at_589_nm_per_μm": 0, "efficiency_of_an_ideal_solar_cell_0.5_μm_thick_by_direct_absorption_percent": 0.7}, "ground_state": {"method": "r²SCAN+rVV10", "program": "dft", "energy_above_hull_meV_per_atom": 184, "magnetic_order": "none"}, "notes_on_the_results": {"notes": ["Every transition is moved up by 0.82 eV, which makes the least direct gap 3.64 eV, as in HSE06. The band gap in HSE06 is 3.42 eV, and without phonons nothing is absorbed between the two.", "The transition across r²SCAN+rVV10's least direct gap, at a point near k = (0.43, 0.22, 0.13), is weak: its Kane energy 2|p|²/m is 0.02 eV, as a mean over polarisations. The first transition at that point whose mean Kane energy is 1 eV or more lies 0.76 eV higher.", "Some polarisation reaches 1 per μm at 3.64 eV, and at 3.84 eV all of them do, a spread of 0.20 eV. The first polarisation lies at 36° from c and the last at 24° from a, 62° apart.", "Up to 11 eV, the mean ε₂, smoothed by 0.1 eV, has 6 peaks, of which the lowest in energy and the most prominent are 0.57 at 3.8 eV, 4.0 at 4.6 eV, 3.8 at 5.6 eV and 2.3 at 10.3 eV.", "The remaining notes are on the crystal's structure and ground state.", "Its volume ends 9% smaller and its cell's b ends 7% shorter than in the measured structure from which it began. The calculation leaves out thermal and zero-point expansion."]}, "run_times": {"this_property": ["HSE06 single point with band energies (48 atoms, 24 k-points, bands at 6 k-points): 40 s on 32 vCPUs (AMD EPYC).", "r²SCAN+rVV10 single point with independent-particle optics (48 atoms, 40 k-points, 185 bands, k·p interpolation between the k-points): 33 s on 16 vCPUs (AMD EPYC).", "r²SCAN+rVV10 single point with independent-particle optics (48 atoms, 40 k-points, 1 k-point for the optics, 67 empty bands): 23 s on 16 vCPUs (AMD EPYC).", "Together these used 36 vCPU-minutes."]}}